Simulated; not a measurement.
{"formula": "La5Ni2Al", "space_group": "I4/mcm", "property": "magnetic ground state among collinear orders", "method": {"name": "r²SCAN", "program": "dft", "known_error": "On metals with no moment on V to Ni or in an f shell in our tests, it told rightly whether a magnet has a net moment or is an antiferromagnet in 4 of 7, gave moments to 7 of 18 that have no magnetic order, and made weak magnets' moments several times too large. Its competing phases and elements may have used any of our builds. Put on one zero, their energies agreed within 0.13 meV per atom in nine of ten, but about one magnetic run in fifty ended in another state."}, "notes": ["The moments are spins alone, and a site's is that within a sphere whose radius is about 0.4 of its atom's shortest bond.", "A label such as La1 counts that element's sites, in the structure's order.", "This is the lowest state found from eight collinear starts."], "caution": "Some of these results are doubtful; see the notes after them.", "structure": {"cell": {"a": 8.056, "c": 13.549}, "sites": [["La", "4c", 0, 0, 0], ["La", "16l", 0.1595, 0.6595, 0.1387], ["Ni", "8h", 0.3806, 0.8806, 0], ["Al", "4a", 0, 0, 0.25]], "relaxed_in": "r²SCAN", "starting_structure": "a calculated one from the Alexandria database"}, "values": {"magnetic_order": "ferromagnetic", "kind_of_order_is_decided_in_this_method": false, "net_moment_μB_per_formula_unit": 0.34, "magnetisation_T": 0.018, "site_moments_μB": {"La1": -0.05, "Ni": 0.04}, "spin_polarisation_at_fermi_level_percent": -17}, "ground_state": {"method": "r²SCAN", "program": "dft", "energy_above_hull_meV_per_atom": 48}, "notes_on_the_results": {"notes": ["Its moments are too faint for the states to be ranked, so the kind of order isn't decided.", "The polarisation is averaged over about 0.1 eV, and is negative since it favours the minority spin.", "DFT often gives a metal weak moments that the real one lacks, so this one's may not be real."]}}